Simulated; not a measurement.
{"formula": "LaPdBi", "space_group": "F-43m", "property": "relaxed structure and ground state", "method": {"name": "r²SCAN", "program": "dft", "spin_orbit_shift_from": {"band gap": "r²SCAN+SOC", "formation energy": "r²SCAN+SOC"}, "in_general": "The crystal is relaxed with density functional theory in a plane-wave PAW code, using r²SCAN, a meta-GGA functional, with spin. DFT starts from a learned potential's guess (PET-MAD or PET-OMat) where that lies near the starting structure, and from the starting structure too where the guess goes far. A few collinear magnetic orders are tried wherever a moment survives, and the relaxation keeps the starting symmetry unless such an order lowers it. All this is at 0 K, for perfectly ordered crystals, without zero-point energy, spin–orbit coupling, a Hubbard U or long-range dispersion forces."}, "values": {"volume_Å3_per_atom": 27.67, "density_g_per_cm3": 9.09, "formation_energy_eV_per_atom": -1.103, "cohesive_energy_eV_per_atom": 4.54, "band_gap_eV": 0.37, "least_direct_gap_eV": 0.62, "formation_energy_with_spin_orbit_eV_per_atom": -1.074, "band_gap_with_spin_orbit_eV": 0.17, "magnetic_order": "none"}, "structure": {"cell": {"a": 6.924}, "sites": [["La", "4a", 0, 0, 0], ["Pd", "4c", 0.25, 0.25, 0.25], ["Bi", "4b", 0.5, 0.5, 0.5]], "relaxed_in": "r²SCAN", "starting_structure": "a calculated one from the Materials Project", "before_relaxation": {"space_group": "F-43m", "cell": {"a": 6.925}, "sites": [["La", "4a", 0, 0, 0], ["Pd", "4c", 0.25, 0.25, 0.25], ["Bi", "4b", 0.5, 0.5, 0.5]]}}, "notes_on_the_results": {"notes": ["Relaxed LaPdBi: space group F-43m, 3 atoms in the primitive cell, 27.67 Å³ per atom, 9.09 g/cm³", "Neighbours: La has 4 Pd at 3.00 Å and 6 Bi at 3.46 Å. Pd has 4 Bi at 3.00 Å and 4 La at 3.00 Å. Bi has 4 Pd at 3.00 Å and 6 La at 3.46 Å.", "Formation energy: −1.103 eV per atom, from double hcp La (space group P6_3/mmc), fcc Pd (space group Fm-3m, ferromagnetic in r²SCAN, unlike the real metal; the moments lower it by about 10 meV per atom) and rhombohedral Bi (space group R-3m).", "Magnetism: no moments survive from a start with parallel spins.", "Band gap (r²SCAN): 0.37 eV, indirect, from Γ to a point near k = (0.75, 0, 0). The least direct gap is 0.62 eV, at Γ. Here k is in the reciprocal axes of the conventional cell.", "Band gap in r²SCAN, with spin–orbit coupling: 0.17 eV, against 0.37 eV without it. With it the least direct gap is 0.45 eV. The gaps alone don't show whether the coupling has inverted the bands.", "In r²SCAN the coupling raises the formation energy by 0.029 eV per atom, to −1.074."]}, "run_times": {"this_calculation": ["r²SCAN single point, 5 runs (3 atoms): from 2 s (5×5×5 k-mesh, light settings) to 19 s (8×8×8 k-mesh) on 4 vCPUs, summing to 39 s.", "r²SCAN relaxation (3 atoms, 6×6×6 k-mesh, 4 steps): 15 s on 4 vCPUs (Intel Xeon).", "r²SCAN single point with band energies, 2 runs (3 atoms, 7×7×7 k-mesh): 4 s (bands at 69 k-points) and 11 s (bands at 8 k-points) on 4 vCPUs (AMD EPYC).", "r²SCAN+SOC single point with band energies, 2 runs (3 atoms, 5×5×5 k-mesh): 14 s (bands at 8 k-points) and 15 s (with a search for the band edges over many further k-points) on 4 vCPUs.", "Together these used 6.5 vCPU-minutes."]}}